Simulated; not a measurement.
{"formula": "BaTiO3", "space_group": "P4mm", "property": "a dopant's or impurity's charge states, levels and formation energy", "of": {"defect": "Pb on Ti's site"}, "series": ["Guests on Ti's site in BaTiO3 (P4mm)", "Pb on Ti's site in different crystals"], "results": {"r²SCAN": {"method": {"name": "r²SCAN supercell at one k-point, searched from several starting structures in PBEsol, corrected for its size, and set against HSE06's band edges, with the energies of the states that are stable or nearly so from a larger supercell of 130 atoms", "program": "VASP 6.6.1 for the supercells and the alignment of the band edges, and our DFT code for the host's permittivities, gap in HSE06 and competing phases, with our own scripts for the search, the relaxations and the size correction", "known_error": "As it's run here, against 16 measured levels of s and p elements on a site (12 in Si or Ge), this method was 0.09 eV off on average, or 7% of the gap (34% at worst), where guessing mid-gap is 31% off. That passed our mark. It gave no value for 2 more. The tests of the method as it's run here weren't blind: the calculation, and our rules for which values count, were refined after results on those cases had been seen, though nothing was fitted to them. Formation energies were checked only for 8 interstitial 3d metals in Si, and were 0.43 eV (16%) from measured ones on average, and mostly too low.", "formation_energies": "They are VASP's, all lowered by 0.02 eV, which is our DFT code's difference from it on single points at a charge of 0, each with its own elements. That is because VASP's PAW files here are lighter."}, "values": {"host_band_gap_in_HSE06_eV": 3.31, "stable_charges": [0, -2], "transition_levels": [{"charges": "0/-2", "above_valence_band_eV": 2.65, "below_conduction_band_eV": 0.66}], "formation_energy_with_fermi_level_at_valence_band_top_eV": {"0": 0.32, "-1": 3.19, "-2": 5.62}, "formation_energy_with_fermi_level_in_mid_gap_eV": 0.32, "growth_for_these_energies": {"favours_the_defect": "most", "chemical_potentials_from_elements_at_0_K_eV": {"Pb": -1.39, "Ti": -8.87}, "in_equilibrium_with": ["solid BaPbO₃ from the Materials Project"]}, "capture_of_a_carrier": {"charge_before": -2, "captures": "hole", "zero_phonon_line_eV": 2.43, "relaxation_energy_eV": 0.78, "mean_phonon_energy_meV": 82, "huang_rhys_factor": 9.5, "classical_barrier_to_nonradiative_capture_eV": 0.87, "emission_peak_if_radiative_eV": 1.65, "emission_width_at_300_K_eV": 0.62}}, "bader_charges": {"method": "Bader's partition of r²SCAN's density in our DFT code, on VASP's structures and spins, in units of e. They are usually much smaller than formal charges.", "by_the_cell's_charge": {"0": {"guest": 2.19, "atom_that_it_replaces": 2.3, "nearest_neighbours": [{"element": "O", "count": 6, "mean_charge": -1.27, "in_the_perfect_crystal": -1.29}]}, "−2": {"guest": 1.41, "atom_that_it_replaces": 2.3, "nearest_neighbours": [{"element": "O", "count": 6, "mean_charge": -1.27, "in_the_perfect_crystal": -1.29}]}}}, "second_code": {"method": "Our DFT code repeated the stable states in r²SCAN as single points on VASP's structures and spins, with its own PAW files and its own energies of the elements. It then searched each for a lower electronic state, with the spin free and the atoms held. The structures, the band edges, any change in a larger supercell and any hydrogen-like estimate are taken from the first calculation, so those aren't checked. For a localised carrier only the closed shell at its structure was repeated, since its energy is taken from that.", "levels_above_valence_band": {"(0/−2)": {"VASP_eV": 2.65, "dft_eV": 2.63, "difference_as_percent_of_the_gap": -0.6}}, "formation_energy_from_the_elements_in_mid_gap": {"VASP_eV": 7.82, "dft_eV": 7.8, "difference_as_percent": -0.3}, "search_by_charge": {"0": "It found no state more than 0.05 eV lower.", "−2": "It found no state more than 0.05 eV lower."}}}, "HSE06": {"method": {"name": "HSE06 supercell at one k-point, with the atoms relaxed from where r²SCAN left them after a search in PBEsol, and corrected for its size, with r²SCAN's changes of energy in a larger supercell of 130 atoms", "program": "Our DFT code, after the semilocal runs in VASP 6.6.1, with our own scripts for the search, the relaxations and the size correction", "known_error": "As it's run here, against 18 measured levels of s and p elements on a site (13 in Si or Ge), this method was 0.08 eV off on average, or 9% of the gap (36% at worst), and mostly too high, where guessing mid-gap is 32% off. That passed our mark. The tests of the method as it's run here weren't blind: the calculation, and our rules for which values count, were refined after results on those cases had been seen, though nothing was fitted to them."}, "values": {"host_band_gap_eV": 3.35, "stable_charges": null, "transition_levels": [{"charges": "+1/0", "above_valence_band_eV": null, "below_conduction_band_eV": null}, {"charges": "0/-2", "above_valence_band_eV": 2.49, "below_conduction_band_eV": 0.86}]}}, "DD-RSH-CAM": {"method": {"name": "DD-RSH-CAM supercell at one k-point, with the atoms relaxed from where r²SCAN left them after a search in PBEsol, and corrected for its size, with r²SCAN's changes of energy in a larger supercell of 130 atoms", "program": "Our DFT code, after the semilocal runs in VASP 6.6.1, with our own scripts for the search, the relaxations and the size correction", "known_error": "As it's run here, against 16 measured levels of s and p elements on a site (13 in Si or Ge), this method was 0.10 eV off on average, or 10% of the gap (42% at worst), and mostly too high, where guessing mid-gap is 31% off. That passed our mark. It gave no value for 2 more. The tests of the method as it's run here weren't blind: the calculation, and our rules for which values count, were refined after results on those cases had been seen, though nothing was fitted to them."}, "values": {"host_band_gap_eV": 4.31, "stable_charges": null, "transition_levels": [{"charges": "+1/0", "above_valence_band_eV": null, "below_conduction_band_eV": null}, {"charges": "0/-2", "above_valence_band_eV": 2.99, "below_conduction_band_eV": 1.33}]}}}, "agreement": "This defect has no settled list of stable charges in HSE06 or DD-RSH-CAM, so the functionals aren't compared on those, or on whether it has donor or acceptor levels. The one level that can be compared is (0/−2): r²SCAN, HSE06 and DD-RSH-CAM put it 80%, 74% and 69% of the way up their gaps, and differ by 11% of the gap. Levels that aren't settled in HSE06 and DD-RSH-CAM are left out of this comparison, and may differ more. These results aren't independent: the hybrids start from r²SCAN's structures and spins, or from each other's, and try no other charge, and r²SCAN takes HSE06's band edges.", "formation_energy_from_the_elements_in_mid_gap": {"about": "The guest comes from its element at 0 K, and any atom that it replaces returns to its own, so no compound limits their chemical potentials. The Fermi level is in the middle of HSE06's gap, and each method has its own lowest charge there. The elements have r²SCAN's structures and magnetic orders in each method, but for weak moments and moves worth under 0.05 eV, and any change that r²SCAN found in a larger supercell is added in each. Unless it's noted otherwise, the r²SCAN and rev-vdW-DF2 values are VASP's, shifted by our DFT code's difference from it on single points in r²SCAN. The HSE06 value comes from the same code and supercells as its levels, with no dispersion forces. The rev-vdW-DF2 value comes from single points in VASP on r²SCAN's structures and spins, at each charge within 0.5 eV of the lowest in r²SCAN. HSE06's and rev-vdW-DF2's formation energies haven't been checked against measurements. HSE06's value rests on elemental Ti, and a hybrid is poorly suited to a metal with partly filled d bands.", "r²SCAN": {"program": "VASP, shifted towards our DFT code", "charge": 0, "energy_eV": 7.8}, "HSE06": {"program": "our DFT code", "charge": 0, "energy_eV": 7.95, "by_charge_with_fermi_level_at_valence_band_top_eV": {"0": 7.95, "−2": 12.93}}, "rev-vdW-DF2": {"program": "VASP, shifted towards our DFT code", "charge": 0, "energy_eV": 7.73}, "agreement": {"on_the_sign": "they agree", "spread_eV": 0.22, "spread_as_percent_of_the_mean_size": 3}}, "explaining_quantities": {"about": "These are for the first supercell, and the charges that came out stable, except those whose energy is only an estimate. Each functional relaxes from the last one's structure, and stops once it's predicted to gain under 8 meV more (16 in r²SCAN, after its first step), so distances may be a few hundredths of an Å off its own minimum, or still the last one's. One k-point can split bonds that should be equal, by as much as 6% for a soft centre in a narrow gap, and so a splitting of that size doesn't show a real distortion. A guest's move off its site may be false too. Orbitals are Kohn–Sham ones at the supercell's one k-point, which misses the band edges, and count from that functional's own valence-band top with no correction for the cell's charge, so they aren't transition levels. The nearest atoms needn't all be bonded.", "host_band_edges_on_r²SCAN's_structure_with_the_mean_potentials_aligned": {"r²SCAN": {"valence_band_top_eV": 0.0, "conduction_band_bottom_eV": 2.18}, "HSE06": {"valence_band_top_eV": -0.72, "conduction_band_bottom_eV": 2.58}}, "r²SCAN": {"moments_and_shares": "within VASP's atomic spheres", "nearest_atoms_of_the_replaced_atom_Å": {"O": [1.85, 1.99, 1.99, 1.99, 2.0, 2.27]}, "by_charge": {"+1": {"is_settled": false, "nearest_atoms_Å": {"O": [2.11, 2.12, 2.12, 2.13, 2.14, 2.21]}, "guest_off_its_site_Å": 0.09, "largest_move_of_a_host_atom_Å": 0.2, "percent_of_the_trapped_carrier_on_the_guest": 0}, "0": {"nearest_atoms_Å": {"O": [2.11, 2.11, 2.11, 2.11, 2.13, 2.22]}, "guest_off_its_site_Å": 0.09, "largest_move_of_a_host_atom_Å": 0.19, "the_cell's_moment_μB": 0, "highest_filled_orbital": {"eV": -0.27, "percent_on_the_guest": 0}, "lowest_empty_orbital": {"eV": 2.59, "percent_on_the_guest": 7}}, "-2": {"nearest_atoms_Å": {"O": [2.27, 2.27, 2.27, 2.28, 2.32, 2.38]}, "guest_off_its_site_Å": 0.05, "largest_move_of_a_host_atom_Å": 0.45, "the_cell's_moment_μB": 0, "highest_filled_orbital": {"eV": 1.32, "percent_on_the_guest": 28}, "lowest_empty_orbital": {"eV": 2.79, "percent_on_the_guest": 0}}}}, "HSE06": {"moments_and_shares": "Hirshfeld's and Voronoi's, in our DFT code", "nearest_atoms_of_the_replaced_atom_Å": {"O": [1.8, 1.98, 1.99, 2.0, 2.0]}, "by_charge": {"+1": {"is_settled": false, "nearest_atoms_Å": {"O": [2.11, 2.12, 2.12, 2.13, 2.13, 2.22]}, "guest_off_its_site_Å": 0.1, "largest_move_of_a_host_atom_Å": 0.21, "the_cell's_moment_μB": 1, "moment_on_the_guest_μB": 0.0, "highest_filled_orbital": {"eV": -0.42, "percent_on_the_guest": 0}, "lowest_empty_orbital": {"eV": 1.13, "percent_on_the_guest": 0}}, "0": {"is_settled": false, "nearest_atoms_Å": {"O": [2.11, 2.11, 2.11, 2.12, 2.12, 2.23]}, "guest_off_its_site_Å": 0.1, "largest_move_of_a_host_atom_Å": 0.21, "the_cell's_moment_μB": 0, "highest_filled_orbital": {"eV": -0.29, "percent_on_the_guest": 0}, "lowest_empty_orbital": {"eV": 3.73, "percent_on_the_guest": 20}}, "-2": {"is_settled": false, "nearest_atoms_Å": {"O": [2.29, 2.29, 2.3, 2.3, 2.32, 2.4]}, "guest_off_its_site_Å": 0.04, "largest_move_of_a_host_atom_Å": 0.49, "the_cell's_moment_μB": 0, "highest_filled_orbital": {"eV": 1.4, "percent_on_the_guest": 28}, "lowest_empty_orbital": {"eV": 4.01, "percent_on_the_guest": 0}}}}, "DD-RSH-CAM": {"moments_and_shares": "Hirshfeld's and Voronoi's, in our DFT code", "nearest_atoms_of_the_replaced_atom_Å": {"O": [1.78, 1.98, 1.99, 2.0, 2.01]}, "by_charge": {"+1": {"is_settled": false, "nearest_atoms_Å": {"O": [2.1, 2.12, 2.12, 2.12, 2.13, 2.22]}, "guest_off_its_site_Å": 0.11, "largest_move_of_a_host_atom_Å": 0.22, "the_cell's_moment_μB": 1, "moment_on_the_guest_μB": 0.0, "highest_filled_orbital": {"eV": -0.42, "percent_on_the_guest": 0}, "lowest_empty_orbital": {"eV": 2.54, "percent_on_the_guest": 0}}, "0": {"is_settled": false, "nearest_atoms_Å": {"O": [2.11, 2.11, 2.12, 2.12, 2.12, 2.22]}, "guest_off_its_site_Å": 0.11, "largest_move_of_a_host_atom_Å": 0.22, "the_cell's_moment_μB": 0, "highest_filled_orbital": {"eV": -0.29, "percent_on_the_guest": 0}, "lowest_empty_orbital": {"eV": 4.62, "percent_on_the_guest": 24}}, "-2": {"is_settled": false, "nearest_atoms_Å": {"O": [2.3, 2.3, 2.31, 2.31, 2.32, 2.42]}, "guest_off_its_site_Å": 0.05, "largest_move_of_a_host_atom_Å": 0.5, "the_cell's_moment_μB": 0, "highest_filled_orbital": {"eV": 1.59, "percent_on_the_guest": 30}, "lowest_empty_orbital": {"eV": 4.99, "percent_on_the_guest": 0}}}}}, "structure": {"host": {"relaxed_in": "r²SCAN", "relaxed_by": "our DFT code", "cell": {"a": 3.972, "c": 4.113}, "sites": [["Ba", "1a", 0, 0, 0], ["Ti", "1b", 0.5, 0.5, 0.4818], ["O", "1b", 0.5, 0.5, 0.0394], ["O", "2c", 0.5, 0, 0.5223]], "starting_structure": "a measured one from the Crystallography Open Database"}, "defect_in_r²SCAN": {"supercell_vectors_Å": [[-3.972, -7.944, -4.113], [3.972, -7.944, 4.113], [-7.944, 3.972, 4.113]], "the_16_nearest_atoms_from_the_guest_by_charge_Å": {"+1, not settled": [["O", -2.11, 0.0, 0.08], ["O", 2.11, 0.0, 0.08], ["O", 0.0, -2.12, 0.08], ["O", 0.0, 2.13, 0.08], ["O", 0.02, 0.0, -2.14], ["O", 0.01, 0.01, 2.21], ["Ba", 1.99, 1.99, -2.05], ["Ba", 2.01, -2.0, 2.03], ["Ba", -1.98, -1.99, -2.09], ["Ba", -1.99, 1.97, -2.09], ["Ba", 1.98, -2.0, -2.08], ["Ba", 2.01, 2.02, 2.04], ["Ba", -2.01, 2.01, 2.06], ["Ba", -2.01, -2.01, 2.06], ["Ti", -0.01, -4.03, -0.09], ["Ti", -4.03, -0.02, -0.1]], "0": [["O", -2.1, 0.0, 0.08], ["O", 2.11, 0.0, 0.08], ["O", 0.0, -2.11, 0.08], ["O", 0.02, 2.11, 0.09], ["O", 0.0, 0.0, -2.13], ["O", 0.0, 0.0, 2.22], ["Ba", -1.99, -1.99, -2.08], ["Ba", -1.99, 1.99, -2.08], ["Ba", 1.99, 1.99, -2.09], ["Ba", 1.99, -1.99, -2.09], ["Ba", 2.01, -2.0, 2.07], ["Ba", -2.0, 2.01, 2.07], ["Ba", 2.01, 2.01, 2.07], ["Ba", -2.02, -2.01, 2.07], ["Ti", 0.01, -4.02, -0.09], ["Ti", -0.02, 4.02, -0.1]], "-2": [["O", 0.11, 2.25, 0.23], ["O", -2.25, -0.05, 0.26], ["O", 2.26, -0.1, 0.19], ["O", 0.0, -2.27, 0.19], ["O", 0.11, -0.09, -2.32], ["O", 0.04, -0.07, 2.37], ["Ba", -1.97, 1.97, -2.02], ["Ba", -1.97, -2.0, -2.02], ["Ba", 2.0, 1.97, -2.04], ["Ba", 2.01, -2.0, -2.04], ["Ba", -1.95, 1.99, 2.1], ["Ba", 2.0, 1.98, 2.11], ["Ba", 2.0, -2.0, 2.1], ["Ba", -1.98, -2.01, 2.11], ["Ti", -0.02, 4.03, -0.03], ["Ti", -4.03, 0.03, -0.05]]}}}, "notes": {"on all the methods": ["By its imaginary polar vibration the perfect crystal would distort at 0 K, and these numbers are for the undistorted form.", "Charges from +2 to −2 were calculated, in a supercell of 60 atoms whose images lie 9.8 Å apart. There, at one mean-value k-point, away from Γ, VASP relaxed 35 defect structures with PBEsol, and then, with r²SCAN, the best at each charge that the defect held. A relaxation stops, often at its first step in the second functional, once it is predicted to gain under 4 meV more in the first or 8 meV in the second (16 after its first step), and that gain is counted. One that runs out of steps may have up to 50 meV left. The size correction (after Kumagai and Oba) uses a static permittivity taken as 21 to over 200 by axis. In our DFT code's perturbation theory with r²SCAN a polar vibration is imaginary, at 130i cm⁻¹, so the crystal has no static permittivity of its own, and that vibration is taken as real and very soft. Of the structures in PBEsol, 12 began from random distortions, at charges of 0, −1 and −2. Where PBEsol left other forms near the best there, the lowest few were relaxed in r²SCAN too. That stage found no clearly lower state that is counted.", "Spin–orbit coupling is left out, and could move a level in the 6p shell of Pb by half an eV or more, though hardly one in its 6s shell.", "An electron that might trap itself beside it wasn't sought.", "Only the nearest neighbours are listed, so longer bonds may be left out.", "Every value leaves out spin–orbit coupling, which in r²SCAN hardly changes the host's gap.", "The host was relaxed with its symmetry kept. On a coarser k-mesh that both codes took, VASP's gap with the supercell's PAW files differs from our DFT code's in HSE06 by −0.095 eV (−2.9%), and in DD-RSH-CAM by −0.104 eV (−2.4%). The conduction-band bottom is set by our DFT code's gap, so depths below it from VASP's cells would change by as much against VASP's own.", "DD-RSH-CAM's share of exact exchange comes from the electronic permittivity in r²SCAN, and wasn't made self-consistent. Fitted to the screening in the random-phase approximation on r²SCAN's bands, its inverse range is 1.45 Å⁻¹.", "The search can still miss a lower structure. In 91 settled defects of a random sample, twelve further random starting structures at each charge that they held lowered the least energy at some Fermi level by over 0.1 eV in 11, in r²SCAN's first supercell. The median of those falls was 0.4 eV (17% of the gap), and the largest 1.9 eV. Counting unstable charges too, 27 of 424 states fell by over 0.1 eV. This record's values include no such further random structures.", "To scale any error here, 0.1 eV is 3% of this crystal's gap in HSE06. The tests and other runs of ours that the methods' notes cite mostly used earlier builds of the programs."], "on r²SCAN": ["Aligned by the mean electrostatic potential, HSE06's valence-band top lies 0.73 eV below r²SCAN's, and its conduction-band bottom 0.40 eV above r²SCAN's, whose gap is 2.18 eV with the supercell's settings. Unless it is said below, a deep level stays put while those edges move, so its depth changes by that edge's shift.", "With r²SCAN, VASP also relaxed the states that are stable or nearly so in a larger supercell, of 130 atoms whose images lie 12.6 Å apart, and corrected them likewise. That changed their energies by −0.04 eV at +1 with the hole trapped, −0.04 eV at 0, −0.03 eV at −1 and −0.02 eV at −2. The results include those changes, while the structures and the relaxation that follows a capture are the first cell's. Any other charge takes the change of the nearest one that was repeated without a trapped carrier. Counting from the valence-band top, the first cell alone gave (+1/0) at 0.19 eV; (0/−2) at 2.64 eV. Not all of that is settled.", "The level (0/−2) takes more than one electron at once (negative U), and there the charge −1 lies 0.22 eV higher.", "At a charge of 0, it has 6 O at 2.11 to 2.22 Å, where Ti had 6 O at 1.82 to 2.29 Å. At a charge of −2, it has 6 O at 2.27 to 2.38 Å, where Ti had 6 O at 1.82 to 2.29 Å. At a charge of +1 the defect has the localised hole. 52% of its orbital is on one O, with 32% in all on four more O nearby. The first O's 2 bonds to Ti, of 1.98 to 2.01 Å, lengthen by between 0.06 and 0.13 Å, and its 4 bonds to Ba, of 2.79 to 2.92 Å, lengthen by 0.02 Å.", "At a charge of −2 the defect can capture a hole from the valence-band top, which frees 2.43 eV. The atoms then move, by 1.4 amu^½ Å in mass-weighted distance, and give 0.78 eV to phonons, so the emission peaks at 1.65 eV. Of that relaxation, 0.26 eV is the correction for the cell's size, mostly for the ions' polarisation beyond it. The motion and its forces are only those within the cell. By the forces that set off that motion, the phonons' mean energy is 82 meV, and so the Huang–Rhys factor is 9.5. That makes the band 0.60 eV wide at half its height in the cold, and 0.62 eV at 300 K. The two states' parabolas cross 0.87 eV up, which is the classical barrier to capture without light. Any error in HSE06's gap passes into these energies. This capture is at the level (−1/−2), 2.43 eV above the valence-band top and 0.87 eV below the conduction-band bottom. That isn't among the levels above, since the state at a charge of −1 misses being stable by 0.22 eV where it comes nearest. In that state, with one unpaired electron, it has 6 O at 2.18 to 2.30 Å, where Ti had 6 O at 1.82 to 2.29 Å. Stiff modes rule the phonons' mean energy, so the Huang–Rhys factor is a lower bound. The hole is taken from its band's edge, though by this method it first traps itself in this crystal, by perhaps 0.20 eV, which would lower the zero-phonon line by as much. In our tests of an earlier version of this method in GaN, emission peaks were 0.15 to 0.9 eV too low, or 4 to 26% of its gap.", "A hole traps itself beside it by 0.19 eV, and in the perfect crystal by perhaps 0.20 eV, so the defect hardly binds it, and the energy and levels at a charge of +1 aren't counted.", "These numbers aren't settled, and are only for information. With the Fermi level at the valence-band top, the formation energy came out at 1.38 eV at a charge of +2 and 0.13 eV at +1. A localised carrier's energy is from an orbital of the distorted cell without it, and moves with its band edge from r²SCAN to HSE06. Counted from the valence-band top, the runs put the level (+1/0) at 0.19 eV.", "O₂ is taken as no richer than at 1000 K and 1 bar, and all else is at 0 K. With the Fermi level less than 0.50 eV below the conduction-band bottom its energy is below zero, so it would form until it had pushed the Fermi level back.", "In such a compound of Ti, HSE06's gap may be too wide as well as too narrow, and the levels' depths err with it. The edges' error also passes into the formation energies of charged states, and of those with a shallow or localised carrier.", "The chemical potentials rest on energies at 0 K in r²SCAN, by our DFT code, of the elements, the host and any competing phases, each relaxed within its symmetry and searched for lower magnetic states in small cells. Those phases were picked from lists of known and predicted crystals by earlier calculations and learned potentials' estimates, so one may have been missed. Unmeasured cells that seem to be only the host with a little of the guest weren't counted.", "The formation energy depends only on the difference between the two chemical potentials, and other pairs may give the same."], "on HSE06": ["Our DFT code then relaxed the perfect cell and six of the defect's structures in HSE06, on the same lattice. The perfect cell's atoms moved by up to 0.03 Å, which gained 0.16 eV, and the defect's structures were given the same moves beforehand. The valence-band top and the gap of 3.35 eV are HSE06's by our DFT code for the crystal's own cell, whose atoms were relaxed likewise, but on a k-mesh and with its symmetry kept. That widened the gap by 0.04 eV.", "The study in r²SCAN has these doubts. A hole traps itself beside it by 0.19 eV, and in the perfect crystal by perhaps 0.20 eV, so the defect hardly binds it, and the energy and levels at a charge of +1 aren't counted. The hybrid started only from its structures, so a level beside a charge of +1 isn't settled here either.", "At each structure's end our DFT code searched for a lower electronic state, with the net spin free. The atoms were held in that search, so it can miss a state that is lower only once they have moved. For the states that count it found none more than 0.03 eV lower.", "With r²SCAN, VASP also relaxed the states that are stable or nearly so in a larger supercell, of 130 atoms whose images lie 12.6 Å apart, and corrected them likewise. That changed their energies by −0.04 eV at +1, −0.04 eV at 0, −0.03 eV at −1 and −0.02 eV at −2. HSE06 wasn't run in that cell, and its energies at those charges are given the same changes. Any other charge takes the change of the nearest one that was repeated without a trapped carrier. Where its own hole is spread and not trapped, that state takes the change of the one without it.", "As the Fermi level rises through the gap, the defect's charge seems to go from +1 to 0, then −2. (+1/0) isn't settled, and came out 0.17 eV above the valence-band top and 3.18 eV below the conduction-band bottom. (0/−2) lies 2.49 eV above the valence-band top and 0.86 eV below the conduction-band bottom. It takes more than one electron at once (negative U), and there the charge −1 lies 0.29 eV higher.", "Counting from the valence-band top, the study from r²SCAN's energies, in HSE06's gap of 3.31 eV on r²SCAN's structure, has (+1/0) at 0.19 eV; (0/−2) at 2.65 eV. That study's energy at a charge of +1 isn't plain r²SCAN's, whose self-interaction tends to spread a carrier. The trapped hole's energy is taken from its orbital, as calculated in the same structure without that carrier. Not all of that study's levels are settled.", "At a charge of 0, it has 6 O at 2.11 to 2.23 Å, where Ti had 6 O at 1.77 to 2.34 Å. At a charge of +1, with one unpaired electron and 66% of the atoms' spin on one O, it has 6 O at 2.11 to 2.22 Å, where Ti had 6 O at 1.77 to 2.34 Å. At a charge of −2, it has 6 O at 2.29 to 2.40 Å, where Ti had 6 O at 1.77 to 2.34 Å.", "At a charge of +2 it can rearrange, but the best such structure that was found misses being stable by 0.80 eV where it comes nearest: it has 6 O at 2.01 to 2.30 Å, where Ti had 6 O at 1.77 to 2.34 Å, and lies 0.3 Å off the site, and one O atom has moved 1.5 Å off its site, and two O have formed a bond of 1.48 Å.", "The defect's own relaxation in HSE06 gained 0.10 eV at +2, 0.06 eV at +1, 0.02 eV at 0, 0.06 eV at −1 and 0.10 eV at −2.", "The following capture's numbers are only for information, and aren't settled, since one of its two states isn't counted as stable. At a charge of −2 the defect can capture a hole from the valence-band top, which frees 2.20 eV. The atoms then move, by 1.4 amu^½ Å in mass-weighted distance, and give 0.91 eV to phonons, so the emission peaks at 1.29 eV. Of that relaxation, 0.27 eV is the correction for the cell's size, mostly for the ions' polarisation beyond it. The motion and its forces are only those within the cell. By the forces that set off that motion, the phonons' mean energy is 84 meV, and so the Huang–Rhys factor is 11. That makes the band 0.65 eV wide at half its height in the cold, and 0.68 eV at 300 K. The two states' parabolas cross 0.45 eV up, which is the classical barrier to capture without light. Any error in HSE06's gap passes into these energies. This capture is at the level (−1/−2), 2.20 eV above the valence-band top and 1.15 eV below the conduction-band bottom. That isn't among the levels above, since the state at a charge of −1 misses being stable by 0.29 eV where it comes nearest. In that state, with one unpaired electron, it has 6 O at 2.20 to 2.34 Å, where Ti had 6 O at 1.77 to 2.34 Å.", "In such a compound of Ti, HSE06's gap may be too wide as well as too narrow, and the levels' depths err with it.", "The search can miss holes that are trapped on separate anions, and the hybrid was given a further start for them only where its notes say so, on one choice of atoms. So a state with several holes may lie lower than any here, by some tenths of an eV or more, which would move or add levels on the valence band's side."], "on DD-RSH-CAM": ["Our DFT code then relaxed the perfect cell and six of the defect's structures in DD-RSH-CAM, on the same lattice. The perfect cell's atoms moved by up to 0.04 Å, which gained 0.24 eV, and the defect's structures were given the same moves beforehand. The valence-band top and the gap of 4.31 eV are DD-RSH-CAM's by our DFT code for the crystal's own cell, whose atoms were relaxed likewise, but on a k-mesh and with its symmetry kept. That widened the gap by 0.05 eV. DD-RSH-CAM's share of exact exchange falls from 100% at short range to 18% at long range, which is the inverse of the crystal's electronic permittivity, and is half way between at 0.3 Å. Where a band edge is made of d levels whose shell isn't full, DD-RSH-CAM's gap can be far too wide: by 1 to 3 eV in the monoxides from MnO to NiO (Liu et al., 2020, J. Phys.: Condens. Matter 32, 015502). In our tests it is 0.7 eV too wide in TiO₂, whose shell is empty, and in LiCoO₂, whose cobalt has no moment, it is 6.5 eV where HSE06 gives 4.2.", "The study in r²SCAN has these doubts. A hole traps itself beside it by 0.19 eV, and in the perfect crystal by perhaps 0.20 eV, so the defect hardly binds it, and the energy and levels at a charge of +1 aren't counted. The hybrid started only from its structures, so a level beside a charge of +1 isn't settled here either.", "At each structure's end our DFT code searched for a lower electronic state, with the net spin free. The atoms were held in that search, so it can miss a state that is lower only once they have moved. For the states that count it found none more than 0.03 eV lower.", "With r²SCAN, VASP also relaxed the states that are stable or nearly so in a larger supercell, of 130 atoms whose images lie 12.6 Å apart, and corrected them likewise. That changed their energies by −0.04 eV at +1, −0.04 eV at 0, −0.03 eV at −1 and −0.02 eV at −2. DD-RSH-CAM wasn't run in that cell, and its energies at those charges are given the same changes. Any other charge takes the change of the nearest one that was repeated without a trapped carrier. Where its own hole is spread and not trapped, that state takes the change of the one without it.", "As the Fermi level rises through the gap, the defect's charge seems to go from +1 to 0, then −2. (+1/0) isn't settled, and came out 0.88 eV above the valence-band top and 3.43 eV below the conduction-band bottom. (0/−2) lies 2.99 eV above the valence-band top and 1.33 eV below the conduction-band bottom. It takes more than one electron at once (negative U), and there the charge −1 lies 0.31 eV higher.", "Counting from the valence-band top, the study from r²SCAN's energies, in HSE06's gap of 3.3 eV, has (+1/0) at 0.19 eV; (0/−2) at 2.65 eV. That puts (+1/0) 3.12 eV and (0/−2) 0.66 eV below HSE06's conduction-band bottom. That study's energy at a charge of +1 isn't plain r²SCAN's, whose self-interaction tends to spread a carrier. The trapped hole's energy is taken from its orbital, as calculated in the same structure without that carrier. Not all of that study's levels are settled.", "At a charge of 0, it has 6 O at 2.11 to 2.22 Å, where Ti had 6 O at 1.76 to 2.35 Å. At a charge of +1, with one unpaired electron and 75% of the atoms' spin on one O, it has 6 O at 2.10 to 2.22 Å, where Ti had 6 O at 1.76 to 2.35 Å. At a charge of −2, it has 6 O at 2.30 to 2.42 Å, where Ti had 6 O at 1.76 to 2.35 Å.", "At a charge of +2 it can rearrange, but the best such structure that was found misses being stable by 0.40 eV where it comes nearest: it has 6 O at 2.01 to 2.33 Å, where Ti had 6 O at 1.76 to 2.35 Å, and lies 0.3 Å off the site, and one O atom has moved 1.5 Å off its site, and two O have formed a bond of 1.45 Å.", "The defect's own relaxation in DD-RSH-CAM gained 0.18 eV at +2, 0.13 eV at +1, 0.03 eV at 0, 0.09 eV at −1 and 0.16 eV at −2.", "The following capture's numbers are only for information, and aren't settled, since one of its two states isn't counted as stable. At a charge of −2 the defect can capture a hole from the valence-band top, which frees 2.68 eV. The atoms then move, by 1.4 amu^½ Å in mass-weighted distance, and give 0.94 eV to phonons, so the emission peaks at 1.74 eV. Of that relaxation, 0.28 eV is the correction for the cell's size, mostly for the ions' polarisation beyond it. The motion and its forces are only those within the cell. By the forces that set off that motion, the phonons' mean energy is 85 meV, and so the Huang–Rhys factor is 11. That makes the band 0.67 eV wide at half its height in the cold, and 0.69 eV at 300 K. The two states' parabolas cross 0.81 eV up, which is the classical barrier to capture without light. Any error in DD-RSH-CAM's gap passes into these energies. This capture is at the level (−1/−2), 2.68 eV above the valence-band top and 1.63 eV below the conduction-band bottom. That isn't among the levels above, since the state at a charge of −1 misses being stable by 0.31 eV where it comes nearest. In that state, with one unpaired electron, it has 6 O at 2.21 to 2.35 Å, where Ti had 6 O at 1.76 to 2.35 Å.", "The search can miss holes that are trapped on separate anions, and the hybrid was given a further start for them only where its notes say so, on one choice of atoms. So a state with several holes may lie lower than any here, by some tenths of an eV or more, which would move or add levels on the valence band's side."]}, "run_times": ["HSE06 single point, with a search for lower states, in our DFT code, 2 runs (60 atoms): 219 to 318 s each on 8 vCPUs (AMD EPYC).", "HSE06 relaxation, with a search for lower states, in our DFT code, 7 runs (60 atoms): 163 to 2,226 s each on 8 vCPUs (AMD EPYC, Intel Xeon).", "HSE06 band edges of the host in our DFT code (5 atoms): 8 s on 16 vCPUs (AMD EPYC).", "HSE06 relaxation of the host's own cell in our DFT code (5 atoms): 14 s on 8 vCPUs (AMD EPYC).", "HSE06 band edges of the host in our DFT code (5 atoms): 40 s on 8 vCPUs (Intel Xeon).", "DD-RSH-CAM single point, with a search for lower states, in our DFT code, 2 runs (60 atoms): 339 to 491 s each on 8 vCPUs (AMD EPYC).", "DD-RSH-CAM relaxation, with a search for lower states, in our DFT code, 7 runs (60 atoms): 299 to 2,107 s each on 8 vCPUs (AMD EPYC, Intel Xeon).", "DD-RSH-CAM band edges of the host in our DFT code (5 atoms): 9 s on 16 vCPUs (AMD EPYC).", "DD-RSH-CAM relaxation of the host's own cell in our DFT code (5 atoms): 21 s on 8 vCPUs (AMD EPYC).", "DD-RSH-CAM band edges of the host in our DFT code (5 atoms): 21 s on 8 vCPUs (AMD EPYC).", "HSE06 single point of a reference in our DFT code, 2 runs (1 to 2 atoms): 18 to 37 s each on 8 vCPUs (AMD EPYC).", "r²SCAN single point, with a search for lower states, in our DFT code, 4 runs (60 atoms): 29 to 117 s each on 8 vCPUs (AMD EPYC, Intel Xeon).", "r²SCAN single point of a reference in our DFT code, 2 runs (1 to 2 atoms): 4 to 6 s each on 8 vCPUs (AMD EPYC)."]}